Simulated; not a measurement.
{"formula": "CuAl", "space_group": "P2_1/m", "property": "orbital make-up of the electronic states", "method": {"name": "r²SCAN, with Löwdin's projections of the states", "program": "our DFT code", "known_error": "In our tests on 61 crystals, our DFT code and VASP agreed within 0.05 eV on a centre and 1 point on a share nine times in ten, but another choice of orbitals often changes a share by 10 to 60% of itself, and typically moves a centre by 0.1 eV, or by 0.3 for an early metal's d and 0.7 for a metal's p."}, "notes": ["Our DFT code projects the states on free atoms' orbitals, made orthogonal by Löwdin's method, and our own script averages over energy, so counts and shares are approximate.", "A shell's centre is the mean energy of the middle 80% of its filled states, over all its element's atoms, and its marks are the means around their 10% and 90% points. Its count includes its share of the bonds, so a formally empty shell has one too.", "Energies are from the Fermi level, and states are counted down to −12 eV, or −17 for Al 3p. A shell may have gaps between its marks, so its centre is a mean and needn't be a level. Weight in a distant band can pull a mark far out, and the centre too.", "Densities of states are of both spins, and are converged to about 5%, except beside narrow peaks and in dips. Those at the Fermi level are averaged over about 0.1 eV, so beside a steep edge they take in its tail.", "The rest of the states lies in shells that aren't named, such as most elements' outer s, or in no orbital, as between the atoms. Most metals' empty p shells aren't projected on, so their neighbours' counts and shares take in part of that weight."], "caution": "The crystal's structure or ground state is in some doubt; see the notes after the results.", "values": {"filled_shells": {"Cu 3d": {"electrons_per_atom": 9.7, "centre_eV": -3.89, "lower_mark_eV": -5.0, "upper_mark_eV": -2.8}, "Al 3p": {"electrons_per_atom": 2.4, "centre_eV": -4.26, "lower_mark_eV": -8.4, "upper_mark_eV": -0.9}}, "states_at_the_fermi_level_per_eV_per_atom": 0.21, "mean_states_per_eV_per_atom_in_ranges_from_the_fermi_level": {"−1.5 to 0 eV": 0.29, "−0.3 to 0 eV": 0.22, "0 to 0.3 eV": 0.2, "0 to 1.5 eV": 0.23}, "shares_at_the_fermi_level_percent": {"Al 3p": 52, "Cu 3d": 13, "the rest": 35}, "states_at_the_fermi_level_per_eV_per_atom_of_its_element": {"Cu 3d": 0.054, "Al 3p": 0.22}}, "structure": {"cell": {"a": 6.059, "b": 2.87, "c": 6.268, "beta": 96.06}, "sites": [["Cu", "2e", 0.1726, 0.25, 0.0291], ["Cu", "2e", 0.3191, 0.25, 0.4486], ["Al", "2e", 0.5101, 0.25, 0.8168], ["Al", "2e", 0.9071, 0.25, 0.3148]], "relaxed_in": "r²SCAN", "starting_structure": "a calculated one from the Alexandria database"}, "ground_state": {"method": "r²SCAN", "program": "our DFT code", "energy_above_hull_meV_per_atom": 73, "magnetic_order": "none"}, "notes_on_the_results": {"notes": ["Within 1.5 eV of the Fermi level the density of states, per eV and atom and averaged over about 0.1 eV, is highest (0.41) at −1.40 eV. Within 1.5 eV of the Fermi level it is lowest (0.19) at +0.35 eV.", "The remaining notes are on the crystal's structure and ground state.", "The crystal lies 73 meV per atom above another structure of this formula, a measured one (COD 9017528) in space group C2/m."]}, "run_times": {"this_property": ["Our DFT code, r²SCAN single point with density of states (8 atoms, 432 k-points, 2,783-point k-mesh for the density of states): 24 s on 16 vCPUs (AMD EPYC)."]}}